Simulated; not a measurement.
{"formula": "Rb3PdH5", "space_group": "P4/mbm", "property": "point defect", "of": {"defect": "Ca on Rb's site", "site": ["Rb", "4h", 0.1841, 0.6841, 0.5]}, "method": {"name": "HSE06 supercell at one k-point, with the atoms held where r²SCAN left them after a search in PBEsol, and corrected for its size", "program": "VASP 6.6.1, with our DFT code for the band gap and the permittivities, and pydefect 0.10.1 for the correction"}, "notes": ["Charges from +1 to −1 were calculated, in a supercell of 54 atoms whose images lie 9.8 Å apart. There, at one mean-value k-point, away from Γ, VASP relaxed twelve defect structures with PBEsol, and then, with r²SCAN, the best at each charge that the defect held. A relaxation stops, often at its first step in the second functional, once it is predicted to gain under 4 meV more in the first or 8 meV in the second, and that gain is counted. One that runs out of steps may have up to 50 meV left. The size correction (after Kumagai and Oba) uses a static permittivity of 7.9 to 8.9 by axis. Of two sites it is on the one that is lowest at a charge of +1, by 0.50 eV in PBEsol. Its other charges were started only there, and on another site its levels may differ.", "This Ca has its usual valence at a charge of +1, so at −1 the last electrons may be trapped on the host's atoms beside it. Only the nearest neighbours are listed, so longer bonds may be left out.", "In such a compound of Pd, HSE06's gap may be too wide as well as too narrow, and the levels' depths err with it.", "The remaining notes are on the crystal's structure and ground state.", "The gap in r²SCAN is typically 20 to 30% too narrow, by our tests."], "caution": "Some of these results are doubtful; see the notes after them.", "values": {"host_band_gap_eV": 3.8, "stable_charges": null, "transition_levels": [{"charges": "+1/-1", "above_valence_band_eV": null, "below_conduction_band_eV": null}]}, "structure": {"cell": {"a": 7.727, "c": 6.024}, "sites": [["Rb", "2a", 0, 0, 0], ["Rb", "4h", 0.1841, 0.6841, 0.5], ["Pd", "2d", 0, 0.5, 0], ["H", "2b", 0, 0, 0.5], ["H", "8k", 0.3922, 0.8922, 0.1911]], "relaxed_in": "r²SCAN", "starting_structure": "a measured one, of the deuterated compound, from the Crystallography Open Database"}, "ground_state": {"method": "r²SCAN", "program": "our DFT code", "energy_above_hull_meV_per_atom": 0, "magnetic_order": "none"}, "notes_on_the_results": {"notes": ["VASP then ran HSE06 on three of the defect's structures and on the perfect cell, with the atoms held. Those are the states that were stable in r²SCAN or might become so, and the hybrid hasn't tested any other charge. The valence-band top is the perfect cell's highest level, moved by r²SCAN's step from its k-point to the true top, and the gap of 3.8 eV is HSE06's by our DFT code.", "As the Fermi level rises through the gap, the defect's charge seems to go from +1 to −1. (+1/−1) isn't settled: at a charge of 0, the study in r²SCAN, with self-interaction taken out, traps its electron, and the hybrid binds it less than that study does, and by under 0.6 eV if at all, on a structure from that study. Whatever that state's energy, the charges +1 and −1 cross 3.35 eV above the valence-band top and 0.46 eV below the conduction-band bottom, so the donor level is at least that deep. The charge of −1 may not be stable at all, since the state at a charge of 0 may lie lower.", "Counting from the valence-band top, the study from r²SCAN's energies, in the same gap, has (+1/0) at 2.58 eV. That study's energy at a charge of 0 isn't plain r²SCAN's, whose self-interaction tends to spread a carrier. The trapped electron's energy is taken from its orbital, as calculated in the same structure without that carrier. Not all of that study's levels are settled.", "At a charge of +1, it has 8 H at 2.33 to 2.76 Å, where Rb had 8 H at 2.83 to 2.98 Å. At a charge of −1, it has 7 H at 2.28 to 2.88 Å, where Rb had 8 H at 2.83 to 2.98 Å (of which 2 H are now 3.38 to 4.25 Å away), and lies 0.4 Å off the site, and 2 H atoms have moved 2.1 to 2.4 Å off their sites.", "With self-interaction taken out, the study in r²SCAN traps an electron 1.22 eV from the conduction-band bottom, at a charge of 0. Methods can differ by half an eV or more on such a carrier, even on one structure.", "At a charge of −1 the extra electrons spread widely from each of the search's usual starting structures that settled in PBEsol, whose conduction band lies too low. So four distorted starting structures were relaxed again at a k-point where that band lies 0.31 eV higher. The lowest structure that kept those electrons localised was relaxed in r²SCAN at the usual k-point, and kept them there too.", "These further numbers aren't settled. A state at a charge of 0 isn't counted, since a carrier is bound less than in r²SCAN with its self-interaction taken out. If it is counted, then by HSE06's own states, at +1, 0 and −1, the metastable (+1/0) lies 0.45 eV below the conduction-band bottom.", "No starting structure put a second electron into the first one's distortion, so a state with two may lie lower than any here, which would deepen its level or add one."], "on_the_method": {"known_error": "Twenty donors' levels were 0.13 eV from measured ones on average, but the eight deeper than 0.1 eV were 0.3 off and the worst 1.2."}}, "run_times": {"this_property": ["Our DFT code, r²SCAN single point (18 atoms, 36 k-points): 14 s on 4 vCPUs (Intel Xeon).", "Our DFT code, HSE06 single point with band energies (18 atoms, 3×3×3 k-mesh, bands at 2 k-points): 23 s on 16 vCPUs (AMD EPYC).", "Our DFT code, r²SCAN single point with band energies (18 atoms, 54 k-points, bands at 4 k-points): 17 s on 4 vCPUs (Intel Xeon).", "Our DFT code, r²SCAN DFPT Γ-point phonons, permittivity and Born charges with their ground state (18 atoms, 36 k-points, further k-points of its own for the field's response): 17 s on 16 vCPUs (AMD EPYC).", "pydefect, finite-size charge corrections, 20 runs: 2 to 4 s each on 4 vCPUs (AMD EPYC), summing to 45 s.", "Its runs, timed or not, include those on the perfect crystal, and the semilocal search for the defect's structures."]}}